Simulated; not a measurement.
{"formula": "AcMgPtZn2", "space_group": "Imm2", "property": "relaxed structure and formation energy", "method": {"name": "r²SCAN", "program": "our DFT code", "known_error": "On alloys and other crystals with few anions or none in our tests, it missed measured formation enthalpies by 0.05 eV per atom and volumes by 1.5% on average."}, "notes": ["A learned potential took the relaxation's first steps, and DFT finished it. No distortion of lower symmetry was looked for, except any that an order of spins or orbitals brings, so the crystal may be unstable against one.", "The values with spin–orbit coupling rest on a further run, with no atom moved. All the others leave it out. In our tests on six compounds, our DFT code and VASP differed by 0.01 eV per atom on average in the coupling's effect on the formation energy.", "The hull is built from a list of measured and predicted phases of these elements, in the same method. Most of those were relaxed by a learned potential and then loosely by DFT, which in a few left the potential's cell as it was.", "In our tests the cohesive energies of 22 transition metals missed by 0.4 eV per atom on average, and a compound carries its elements' errors in proportion.", "The states at the Fermi level are averaged over about 0.1 eV.", "A label such as Zn1 counts that element's sites, in the structure's order.", "Our list of phases has no other structure of this formula, so none was compared.", "Actinium has no stable isotope, so this crystal is radioactive."], "values": {"formation_energy_eV_per_atom": -0.62, "energy_above_hull_meV_per_atom": 40, "cohesive_energy_eV_per_atom": 3.39, "band_gap_eV": 0.0, "states_at_fermi_level_per_eV_per_atom": 0.53, "unenhanced_sommerfeld_coefficient_mJ_per_K2_per_mol_of_atoms": 1.26, "density_g_per_cm3": 8.89, "volume_Å3_per_atom": 21.56, "magnetic_order": "none", "formation_energy_with_spin_orbit_eV_per_atom": -0.61, "band_gap_with_spin_orbit_eV": 0.0, "states_at_fermi_level_with_spin_orbit_per_eV_per_atom": 0.53, "dimensions_of_bonding": 3, "is_polar": true, "nearest_neighbours_Å": {"Pt–Zn": 2.64, "Zn–Zn": 2.68, "Mg–Pt": 2.69, "Ac–Pt": 3.22}, "neighbours": {"Ac": "4 Pt at 3.22 Å, 8 Zn (4 at 3.31, 2 at 3.60 and 2 at 3.77 Å), 4 Mg (2 at 3.61 and 2 at 3.76 Å) and 4 Ac (2 at 4.18 and 2 at 4.27 Å)", "Mg": "2 Pt at 2.69 Å, 6 Zn (2 at 2.73 and 4 at 2.99 Å) and 4 Ac (2 at 3.61 and 2 at 3.76 Å)", "Pt": "3 Zn (1 at 2.64 and 2 at 2.74 Å), 2 Mg at 2.69 Å and 4 Ac at 3.22 Å", "Zn1": "1 Pt at 2.64 Å, 2 Zn at 2.68 Å, 2 Mg at 2.73 Å and 4 Ac at 3.31 Å", "Zn2": "2 Zn at 2.68 Å, 2 Pt at 2.74 Å, 4 Mg at 2.99 Å and 4 Ac (2 at 3.60 and 2 at 3.77 Å)"}, "lowest_mixture_of_other_formulas": [{"formula": "AcZn4", "space_group": "Cmcm", "share_of_atoms": 0.5, "formation_energy_eV_per_atom": -0.332, "structure_is_by_analogy": true}, {"formula": "AcMg2Pt2", "space_group": "I4/mmm", "share_of_atoms": 0.5, "formation_energy_eV_per_atom": -0.988, "structure_is_from": "OQMD"}], "energy_above_that_mixture_meV_per_atom": 40}, "structure": {"cell": {"a": 4.181, "b": 4.272, "c": 12.07}, "sites": [["Ac", "2a", 0, 0, 0], ["Mg", "2b", 0, 0.5, 0.2407], ["Pt", "2a", 0, 0, 0.6], ["Zn", "2a", 0, 0, 0.3814], ["Zn", "2b", 0, 0.5, 0.7423]], "relaxed_in": "r²SCAN", "before_relaxation": {"source": "a calculated one from the Alexandria database", "space_group": "Imm2", "cell": {"a": 4.237, "b": 4.296, "c": 12.055}, "sites": [["Ac", "2a", 0, 0, 0], ["Mg", "2b", 0, 0.5, 0.2398], ["Pt", "2a", 0, 0, 0.5994], ["Zn", "2a", 0, 0, 0.381], ["Zn", "2b", 0, 0.5, 0.7422]]}}, "notes_on_the_results": {"notes": ["The formation energy is relative to fcc Ac, hcp Mg, fcc Pt and hcp Zn.", "No lower state came from starting with parallel spins."]}, "run_times": {"relaxation_and_ground_state": ["The learned potential PET-MAD, first guess at the structure, which DFT may not use (5 atoms): 10 s on 4 vCPUs (AMD EPYC).", "Our DFT code, r²SCAN single point, 5 runs (5 atoms): from 16 s (120 k-points, spin-polarised) to 46 s (288 k-points, spin-polarised, light settings) on 4 vCPUs, summing to 2.2 min.", "Our DFT code, r²SCAN relaxation (5 atoms, 392 k-points, 9 steps): 3.0 min on 4 vCPUs (Intel Xeon).", "Our DFT code, r²SCAN single point with band energies (5 atoms, 400 k-points, bands at 306 k-points): 69 s on 4 vCPUs (Intel Xeon).", "Our DFT code, r²SCAN single point with density of states (5 atoms, 243 k-points, 1,944-point k-mesh for the density of states): 42 s on 4 vCPUs (Intel Xeon).", "Our DFT code, r²SCAN+SOC single point with density of states (5 atoms, 243 k-points, 1,944-point k-mesh for the density of states): 71 s on 16 vCPUs (Intel Xeon).", "Together these used 48 vCPU-minutes."]}}